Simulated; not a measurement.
{"fragment": "SiH3Cl", "formula": "SiH3Cl", "covered_by": "(CH3)3CN*, 4 in the cell, or 2.4 a nm²", "face": "tetragonal MoSi₂(112)", "about": "Part of a network of reactions for the thermal atomic layer deposition of MoSi2 on itself. The slab was cut from the crystal at rev-vdW-DF2's lattice (a = 3.215, c = 7.867 Å), and is 8.3 Å thick, with its lowest 57% of atoms held and Si outermost. In rev-vdW-DF2 it had the lowest surface energy of 19 endings of 9 low-index faces that aren't polar, each in its smallest cell, at chemical potentials midway between those of the film's equilibria with its two neighbouring solids. In rev-vdW-DF2's tests of this slab with Cl, CO and an adatom, a finer k-mesh than the energies' moved an energy of adsorption by up to 0.02 eV (1.8%), a wider cell (where the site was the same) by 0.03 eV (2.3%), and more held layers by 0.09 eV (7.4%), where the percentages are of those energies' mean size. Its outer atoms shift off their symmetric places, in patterns that lie within 0.02 eV a cell of one another. The film is taken to be this form of the crystal, though it may grow in another, or be amorphous.", "method": "Plane-wave PAW DFT in our DFT code. rev-vdW-DF2 made the structures and vibrations, from starts that learned potentials proposed, and r²SCAN+rVV10, optB88-vdW and RPBE are single points on those structures. optB88-vdW is close kin to rev-vdW-DF2, so their agreement shows little. RPBE has no dispersion, so it binds large fragments too weakly, to the slab and to each other. A star marks what is adsorbed. Energies are electronic, with no zero-point energy unless they say so. PET-MAD ran with D3 dispersion. The slab is Mo32Si80, with its lowest 64 atoms held, in a cell of 1.65 nm² by 27.5 Å, with a dipole correction. Its k-mesh is 2×2 shifted for structures and 2×2 shifted for energies, which are extrapolated from a Gaussian smearing of 0.2 eV. Each energy had a search for lower electronic states. rev-vdW-DF2's also tested for a magnet, and the other methods have spin only where it found one. In a bond or a structure the slab's atoms are marked (s) and the layer's (l), and z is from the slab's highest atom under the layer alone. Atoms count as bonded within 1.22 times the sum of their covalent radii plus 0.1 Å, and hollows of different stacking aren't told apart. Wavenumbers are with the slab held still, so by the reduced mass the stretch of a bond to one of its atoms is too low, by up to about half where that atom is much the lighter. The layer is held still too, so the stretch of a heavy atom's bond to one of its light atoms can be several times too low. The layer's copies are spectators, and whatever the equation names is added to them. Every structure has that same count, which stay whole on the slab but are arranged anew, and its energy is taken against the layer alone, as its own search arranged it, which needn't be the lowest way. What is added can squeeze the spectators into the rest of a small cell, which can cost more than on a wide face at this coverage. Only a metal atom that is added, bare or in a complex, may bond to spectators, and not if one of its ligands is their like. Any other bond to one counts as another species, and so as another step. Whether such a layer would form, or last at a process's temperature, isn't tested here.", "the_layer_alone_in_rev-vdW-DF2": {"copies_by_their_bonds": {"N to 1 Mo and 2 Si": 4}}, "known_errors": ["Against 9 binding energies of H, O and small molecules on Ru, Rh and Ir, derived from measurements, the mean absolute error was 0.33 eV (29% of the mean size) in rev-vdW-DF2, 0.49 (43%) in r²SCAN+rVV10, 0.33 (29%) in optB88-vdW and 0.29 (25%) in RPBE. In rev-vdW-DF2, all of them were too strong. RPBE's error is mostly that of NH₃ and two alkanes, which it binds too weakly or not at all. In rev-vdW-DF2, 7 differences between them of over 0.2 eV (0.61 on average) were 25% off, and 100% had the right sign. So rev-vdW-DF2 missed our pass mark (0.2 eV and 25%, with differences under 50% off and 85% right in sign). Trends between faces are barely tested. No measured case had a halogen, a precursor or a large ligand, or was on Mo or a compound.", "That check is of clean faces. Among spectators only two values were checked, water's binding among O on Ru and CO's barrier to burning among O on Rh (with 0.44 of a layer, against the measured 0.5), and the mean absolute error was 0.18 eV (20% of the mean size) in rev-vdW-DF2, 0.33 (37%) in r²SCAN+rVV10, 0.18 (21%) in optB88-vdW and 0.27 (30%) in RPBE. These are too few for a pass.", "A lower arrangement may exist. A fragment that is no step's reactant has seldom had such a start.", "Of 161 random states and tops on covered faces, a search twice as long from another seed found one lower by over 0.1 eV for 29 (18%), by 1.12 eV at most, and only a higher one for 25. It found one for 1 of the 2 that had none.", "In 14 random cases with no spin in the narrower cells, VASP's r²SCAN+rVV10 gave the saddles' heights over their two ends within 0.008 eV of this program's on average (1.0% of their mean size), and 0.04 eV at worst."], "search": "The learned potential PET-MAD relaxed 56 starts, and then 32 changes to the lowest. The starts brought the free molecule down onto the layer or into a hole in it, or took its poses from the clean face, so a lower form may lie behind a barrier. Some were set aside, as it bonded to a spectator (1 start). Another learned potential relaxed the lowest again. DFT relaxed 4 of the proposed structures.", "reaction": "SiH3Cl(g) → SiH3Cl*", "its_energy_eV": {"covered": {"rev-vdW-DF2": -0.34, "r²SCAN+rVV10": -0.34, "optB88-vdW": -0.45, "RPBE": 0.19, "range": "0.64 eV, 194% of their mean size (0.11 eV without RPBE)", "signs": "differ, but only by RPBE's"}, "clean": {"rev-vdW-DF2": -0.34, "r²SCAN+rVV10": -0.35, "optB88-vdW": -0.4, "RPBE": 0.14}}, "rise_from_the_clean_face_eV": {"rev-vdW-DF2": 0.0, "r²SCAN+rVV10": 0.01, "optB88-vdW": -0.05, "RPBE": 0.05, "range": "0.10 eV, of values near zero (0.06 eV without RPBE)", "signs": "differ, but only by RPBE's"}, "in_rev-vdW-DF2": {"bonded": "it lies clear of the slab", "bonded_on_the_clean_face": "no bond to the slab", "bonds_to_the_slab_Å": "none, and the nearest contact is 3.25 Å", "own_bonds_Å": {"Si1–H2": 1.49, "Si1–H3": 1.49, "Si1–H4": 1.49, "Si1–Cl5": 2.08}, "bader_charge_e": -0.01, "bader_charges_e": {"Si1": 2.68, "H2": -0.64, "H3": -0.65, "H4": -0.65, "Cl5": -0.76}, "work_function_eV": {"the_layer_alone": 3.35, "with_it": 3.53}, "wavenumbers_cm-1": "32 35 44 65 70 145 511 644 646 908 914 922 2163 2189 2197", "to_the_nearest_spectators_Å": ["Cl5–H(l) 3.10", "Si1–H(l) 3.25", "Si1–H(l) 3.41"], "structure_Å": "Si1 0.00 0.00 4.36; H2 0.24 0.23 2.91; H3 -1.14 0.82 4.85; H4 -0.25 -1.44 4.63; Cl5 1.70 0.56 5.41; H(l) 3.51 -0.99 3.43; H(l) -2.95 -1.00 3.44; H(l) 1.68 2.28 2.46"}, "notes": ["Some of the clean face's values are from a cell of another width."], "run_times": ["a search for a fragment's layers with the learned potential PET-MAD (224 atoms): 6,146 s on 16 vCPUs (AMD EPYC).", "anneals by molecular dynamics, and relaxations with a learned potential, and not DFT (168 atoms): 145 s on one shared H100.", "relaxations with a learned potential, and not DFT, 2 runs (168 to 173 atoms): 2 to 3 s each on one shared H100.", "rev-vdW-DF2 relaxation of a slab in our DFT code, 6 runs (168 to 173 atoms): 158 to 803 s each on 16 vCPUs (AMD EPYC, Intel Xeon).", "rev-vdW-DF2 single point on a slab in our DFT code, with a search for lower electronic states, 3 runs (168 to 173 atoms): 53 to 288 s each on 16 vCPUs (AMD EPYC).", "a search for a fragment's poses with the learned potential PET-MAD (117 atoms): 269 s on 16 vCPUs (Intel Xeon).", "a search for a fragment's poses among spectators with the learned potential PET-MAD (173 atoms): 670 s on 16 vCPUs (AMD EPYC).", "r²SCAN+rVV10 single point on a slab in our DFT code, with a search for lower electronic states, 2 runs (168 to 173 atoms): 134 to 156 s each on 16 vCPUs (AMD EPYC).", "optB88-vdW single point on a slab in our DFT code, with a search for lower electronic states, 2 runs (168 to 173 atoms): 51 to 53 s each on 16 vCPUs (AMD EPYC).", "RPBE single point on a slab in our DFT code, with a search for lower electronic states, 2 runs (168 to 173 atoms): 41 to 52 s each on 16 vCPUs (AMD EPYC, Intel Xeon).", "rev-vdW-DF2 force constants of an adsorbate by finite differences in our DFT code (173 atoms): 1,277 s on 16 vCPUs (Intel Xeon)."]}